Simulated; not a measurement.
{"formula": "Ba2ScHO3", "space_group": "I4mm", "property": "band gap under pressure", "method": {"name": "r²SCAN, from cells of slightly less and more volume with the shape and atoms relaxed, at 0 K", "program": "dft", "known_error": "In our tests of r²SCAN on nine mostly stiff crystals without moments, the gap's dE/d ln V was on average 1.0 eV from the measured one and its dE/dP 7 meV per GPa, though a soft crystal's error per GPa can be many times that."}, "notes": ["The remaining notes are on the crystal's structure and ground state.", "The gap in r²SCAN is typically 20 to 30% too narrow, by our tests."], "caution": "The crystal's structure or ground state is in some doubt; see the notes after the results.", "values": {"gap_slope_with_pressure_meV_per_GPa": -25.3, "gap_slope_with_log_volume_eV": 2.02, "least_direct_gap_slope_with_log_volume_eV": 1.57, "hydrostatic_bulk_modulus_GPa": 79.8}, "structure": {"cell": {"a": 4.154, "c": 13.579}, "sites": [["Ba", "2a", 0, 0, 0], ["Ba", "2a", 0, 0, 0.2732], ["Sc", "2a", 0, 0, 0.6243], ["O", "2a", 0, 0, 0.4756], ["O", "4b", 0, 0.5, 0.1433], ["H", "2a", 0, 0, 0.7999]], "relaxed_in": "r²SCAN", "starting_structure": "a calculated one, made by putting other elements into a structure from the Materials Project or the Crystallography Open Database and relaxing it with the learned potential PET-OMat"}, "ground_state": {"method": "r²SCAN", "program": "dft", "energy_above_hull_meV_per_atom": 12, "band_gap_eV": 4.13, "magnetic_order": "none"}, "notes_on_the_results": {"notes": ["With 2% less and more volume (steps of 0.02 in ln V), and the shape and atoms relaxed, the pressure changes by +1.70 and −1.49 GPa, which is a bulk modulus of 79.8 GPa. Each 1% of volume changes a by 0.26% and c by 0.47%.", "The r²SCAN gap changes by −41 meV when squeezed and by +40 meV when stretched, so dE/d ln V is 2.02 eV and dE/dP is −25.3 meV per GPa.", "The least direct gap changes by −32 meV when squeezed and by +31 meV when stretched, so its dE/d ln V is 1.57 eV and its dE/dP is −19.7 meV per GPa.", "The remaining notes are on the crystal's structure and ground state.", "The crystal lies 12 meV per atom above another structure of this formula, one built by analogy with a form of Ba₂ScO₃F, in space group P4/nmm."]}, "run_times": {"this_property": ["r²SCAN relaxation in a fixed cell, 7 runs (7 atoms, 400 k-points): from 19 s (2 steps) to 43 s (6 steps) on 4 vCPUs (Intel Xeon), summing to 3.5 min.", "r²SCAN single point with band energies, 3 runs (7 atoms, 72 k-points, bands at 42 k-points): 9 to 12 s each on 4 vCPUs (Intel Xeon), summing to 33 s.", "Together these used 16 vCPU-minutes."]}}